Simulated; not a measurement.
{"formula": "Eu8(CN)(CN2)3I9", "space_group": "P3m1", "property": "Bader charges", "method": {"name": "r²SCAN+rVV10, with Bader's analysis of the density", "program": "our DFT code", "known_error": "In our tests on over 100 crystals, our DFT code's and VASP's mean charges of an element differed by 0.01 e in the median, and by about 0.3 e at most, in perchlorates, where our DFT code's match a calculation with all the electrons."}, "notes": ["Sites are numbered by element in the order of the structure's list, and are given only where an element's atoms differ by 0.05 e or more.", "A Bader charge is not an oxidation state: in a salt it's usually smaller, and in an alloy it also counts how the atoms share the space.", "Our own script averages the atoms' charges, and gives any maximum of the density on a bond between two like atoms of a non-metal or metalloid to those atoms.", "The values leave out spin–orbit coupling.", "The remaining notes are on the crystal's structure and ground state.", "r²SCAN can make the volume of a compound of divalent Eu 5% too small.", "r²SCAN puts europium's filled 4f states too high, so the real gap may be much wider than r²SCAN's.", "With spin–orbit coupling a gap in r²SCAN+rVV10 is usually too narrow, so it needn't be nearer the real one than the gap without.", "r²SCAN+rVV10 can choose the wrong magnetic order, or give one to a crystal that really has none."], "caution": "The crystal's structure or ground state is in some doubt; see the notes after the results.", "values": {"mean_charges_e": {"Eu": 1.55, "C": 1.47, "N": -1.65, "I": -0.75}, "charges_of_unlike_sites_e": {"Eu1": 1.6, "Eu2": 1.54, "Eu3": 1.52, "Eu4": 1.57, "C1": 0.71, "C2": 1.72}, "mean_basin_volumes_Å3": {"Eu": 20.9, "C": 8.2, "N": 16.1, "I": 46.8}}, "structure": {"cell": {"a": 10.502, "c": 7.726}, "sites": [["Eu", "1a", 0, 0, 0], ["Eu", "1b", "1/3", "2/3", 0.3137], ["Eu", "3d", 0.4678, 0.5322, 0.9165], ["Eu", "3d", 0.8693, 0.1307, 0.3998], ["C", "1a", 0, 0, 0.672], ["C", "3d", 0.1677, 0.8323, 0.1464], ["N", "1a", 0, 0, 0.5192], ["N", "3d", 0.1057, 0.8943, 0.2104], ["N", "3d", 0.2299, 0.7701, 0.0843], ["I", "3d", 0.2027, 0.7973, 0.6171], ["I", "3d", 0.5366, 0.4634, 0.3112], ["I", "3d", 0.8161, 0.1839, 0.8553]], "relaxed_in": "r²SCAN+rVV10", "starting_structure": "a calculated one from the Materials Project"}, "ground_state": {"method": "r²SCAN+rVV10", "program": "our DFT code", "energy_above_hull_meV_per_atom": 4, "magnetic_order": "ferromagnetic"}, "notes_on_the_results": {"notes": ["The remaining notes are on the crystal's structure and ground state.", "The ground state's band edges weren't searched for again with spin–orbit coupling, so its gap with that may be too wide."]}, "run_times": {"this_property": ["Our DFT code, r²SCAN+rVV10 single point with Bader charges (28 atoms, 72 k-points, spin-polarised): 2.5 min on 16 vCPUs (AMD EPYC)."]}}